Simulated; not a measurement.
{"formula": "Hf10RuSb5", "space_group": "I422", "property": "electric field gradients and quadrupole couplings", "method": {"name": "r²SCAN", "program": "dft", "known_error": "In our tests on 74 crystals, 83 quadrupole couplings of various elements lay typically 10% from the measured ones, and within 25% four times in five, though small ones can be far off."}, "notes": ["The gradients are for atoms at rest. Vzz is the tensor's principal value of largest size. A coupling is the size of eQVzz/h, for the isotope's tabulated quadrupole moment Q (Stone, IAEA, INDC(NDS)-0833, 2021). A site's number counts its element's sites in the structure's order.", "Spin–orbit coupling is left out, which can move the gradients at and beside Hf and Sb. In our tests it moved some heavy elements' by next to nothing, and Bi's in Bi₂Se₃ by over half."], "caution": "Some of these results are doubtful; see the notes after them.", "values": {"sites": {"Hf1": {"Vzz_1e21_V_per_m2": -5.47, "asymmetry": 0.51, "isotope": "177Hf", "quadrupole_coupling_size_MHz": 446, "highest_NQR_line_MHz": 93.0}, "Hf2": {"Vzz_1e21_V_per_m2": -15.8, "asymmetry": 0.29, "isotope": "177Hf", "quadrupole_coupling_size_MHz": 1286, "highest_NQR_line_MHz": 273}, "Ru": {"Vzz_1e21_V_per_m2": 7.22, "asymmetry": 0.0, "isotope": "101Ru", "quadrupole_coupling_size_MHz": 80.3, "highest_NQR_line_MHz": 24.1}, "Sb1": {"Vzz_1e21_V_per_m2": 5.74, "asymmetry": 0.0, "Vzz_axis": "along c (towards a neighbouring Ru)", "isotope": "121Sb", "quadrupole_coupling_size_MHz": 75.4, "highest_NQR_line_MHz": 22.6}, "Sb2": {"Vzz_1e21_V_per_m2": 14.6, "asymmetry": 0.61, "Vzz_axis": "at 61° to its shortest bond (to Hf)", "isotope": "121Sb", "quadrupole_coupling_size_MHz": 191, "highest_NQR_line_MHz": 54.0}}}, "structure": {"cell": {"a": 10.97, "c": 5.589}, "sites": [["Hf", "4c", 0, 0.5, 0], ["Hf", "16k", 0.075, 0.2166, 0.2438], ["Ru", "2a", 0, 0, 0], ["Sb", "2b", 0, 0, 0.5], ["Sb", "8j", 0.1641, 0.6641, 0.25]], "relaxed_in": "r²SCAN", "starting_structure": "a calculated one, made by putting other elements into a structure from the Materials Project or the Crystallography Open Database and relaxing it with the learned potential PET-OMat"}, "ground_state": {"method": "r²SCAN", "program": "dft", "energy_above_hull_meV_per_atom": 23, "magnetic_order": "none"}, "notes_on_the_results": {"notes": ["By Löwdin's projections, Sb1's p orbital along the axis of Vzz holds 1.16 electrons, and the two across it 1.21 each on average; Sb2's p orbital along the axis of Vzz holds 1.17 electrons, and the two across it 1.24 each on average. These counts move charge from anions to cations, so they compare only between sites with like neighbours, and to about 0.03 electron. In our tests an imbalance of under 0.2 electron followed the gradient poorly.", "At Hf1, Hf2 and Ru, a coarser mesh of k-points may change the gradient by up to a quarter, or by 0.04 × 10²¹ V/m² where it is small."]}, "run_times": {"this_property": ["r²SCAN single point with electric field gradients, 2 runs (16 atoms): 33 s (320 k-points) and 75 s (648 k-points) on 16 vCPUs (Intel Xeon).", "r²SCAN single point (16 atoms, 320 k-points): 61 s on 16 vCPUs (Intel Xeon).", "Together these used 45 vCPU-minutes."]}}